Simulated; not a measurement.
{"formula": "CsSrCrCl6", "space_group": "P312", "property": "band gap", "method": {"name": "HSE06, without phonons or spin–orbit coupling", "program": "dft", "known_error": "In our tests on 44 magnetic insulators of 3d metals, HSE06 missed the measured gap, mostly an edge of absorption, by 0.7 eV on average, and was usually too wide."}, "notes": ["HSE06's band edges were sought on its k-mesh, at points where the ground state's bands lie at or near their edges, and where its own levels pointed to a narrower gap. So a place that symmetry doesn't fix is usually taken from those bands, and is only rough.", "Excitations within a partly filled d shell can absorb light far below this gap.", "Coordinates of k are in the reciprocal axes of the conventional cell.", "The remaining notes are on the crystal's structure and ground state.", "r²SCAN+U+rVV10 can choose the wrong magnetic order, or give one to a crystal that really has none."], "caution": "The crystal's structure or ground state is in some doubt; see the notes after the results.", "structure": {"cell": {"a": 6.931, "c": 7.342}, "sites": [["Cs", "1a", 0, 0, 0], ["Sr", "1d", "1/3", "2/3", 0.5], ["Cr", "1f", "2/3", "1/3", 0.5], ["Cl", "6l", 0.3934, 0.0542, 0.6904]], "relaxed_in": "r²SCAN+U+rVV10 (U = 1 eV on Cr)", "starting_structure": "a calculated one from the Alexandria database"}, "values": {"band_gap_eV": 4.34, "gap_type": "direct", "valence_top_at": "near k = (0.67, −0.33, 0.08)", "conduction_bottom_at": "near k = (0.67, −0.33, 0.08)", "least_direct_gap_eV": 4.34, "sizes_of_the_largest_moments_within_atomic_spheres_μB": {"Cr": 2.78}}, "ground_state": {"method": "r²SCAN+U+rVV10", "program": "dft", "energy_above_hull_meV_per_atom": 92, "band_gap_eV": 3.1, "magnetic_order": "ferromagnetic", "kind_of_order_is_decided_in_this_method": false}, "notes_on_the_results": {"notes": ["Both edges belong to the majority spin.", "The remaining notes are on the crystal's structure and ground state.", "The magnetic order is undecided, since the lowest states are too close to rank with confidence.", "The gap depends on the order: in r²SCAN+U+rVV10 and on the same k-points, another state, with opposed spins and no net moment, has a gap that is 0.05 eV wider."]}, "run_times": {"this_property": ["HSE06 single point with band energies (9 atoms, 3×3×3 k-mesh, bands at 6 k-points, spin-polarised): 56 s on 16 vCPUs (Intel Xeon)."]}}